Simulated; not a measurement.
{"formula": "Ba2IF3", "space_group": "P-3m1", "property": "refractive index and optical absorption", "method": {"name": "r²SCAN with spin–orbit coupling, by independent particles, with the shift that would give HSE06's gap without the coupling, and without excitons, local fields or phonons", "program": "dft", "known_error": "In our tests it missed 15 measured gaps of compounds of Tl, Pb or Bi by 0.4 eV on average, mostly too low, and eight refractive indices were 4% too high."}, "notes": ["Each transition is smeared by 0.1 eV, which limits how well an onset is placed.", "The onsets rest on HSE06's gap, which is too narrow in such halides, and leave out excitons, which lower a real edge and so take back part of that error. In our tests on five, that gap lay from 1.5 eV under the measured edge of absorption to 0.3 above it.", "The remaining notes are on the crystal's structure and ground state.", "The gap of a halide in r²SCAN is typically 25 to 35% too narrow, by our tests.", "With spin–orbit coupling a gap in r²SCAN is usually too narrow, so it needn't be nearer the real one than the gap without."], "structure": {"cell": {"a": 4.491, "c": 8.164}, "sites": [["Ba", "2d", "1/3", "2/3", 0.3201], ["I", "1a", 0, 0, 0], ["F", "1b", 0, 0, 0.5], ["F", "2d", "1/3", "2/3", 0.6474]], "relaxed_in": "r²SCAN", "starting_structure": "a calculated one from the Open Quantum Materials Database"}, "values": {"refractive_index_at_long_wavelengths": 1.77, "electronic_permittivity": 3.12, "refractive_index_at_589_nm": 1.8, "refractive_index_at_589_nm_by_polarisation": {"across c": 1.79, "along c": 1.81}, "birefringence_at_long_wavelengths": 0.024, "birefringence_at_589_nm": 0.025, "abbe_number": 37, "onset_of_direct_absorption_at_1_per_μm_eV": 5.6, "onset_above_band_gap_eV": 0.04, "onset_of_direct_absorption_at_10_per_μm_eV": 6.24, "direct_absorption_at_589_nm_per_μm": 0, "efficiency_of_an_ideal_solar_cell_0.5_μm_thick_by_direct_absorption_percent": 0.0}, "ground_state": {"method": "r²SCAN", "program": "dft", "energy_above_hull_meV_per_atom": 22, "magnetic_order": "none"}, "notes_on_the_results": {"notes": ["Every transition is moved up by 0.42 eV, which without the coupling would make the least direct gap 5.90 eV, as in HSE06. The coupling narrows r²SCAN's least direct gap by 0.32 eV, to 5.15 eV, which the shift makes 5.57 eV. It narrows r²SCAN's band gap by 0.33 eV, and the same change turns the 5.89 eV in HSE06 into 5.57 eV.", "Some polarisation reaches 1 per μm at 5.57 eV, and at 6.36 eV all of them do, a spread of 0.79 eV. By axis, it is first reached at 5.57 eV across c and 6.36 eV along c.", "Up to 13 eV, the mean ε₂, smoothed by 0.1 eV, has peaks of 5.0 at 7.4 eV, 5.8 at 8.0 eV and 2.6 at 10.9 eV.", "Without the coupling, by the same functional and shift, absorption would reach 1 per μm at 5.90 eV, which is 0.01 eV above its band gap of 5.89 eV; the spread between polarisations would be 0.87 eV; the index at 589 nm would be 1.79; the Abbe number would be 37.3; a film's efficiency would be 0.0%."]}, "run_times": {"this_property": ["HSE06 single point with band energies (6 atoms, 75 k-points, bands at 4 k-points): 11 s on 16 vCPUs (Intel Xeon).", "r²SCAN+SOC single point with band energies (6 atoms, 75 k-points, with a search for the band edges over many further k-points): 4 s on 16 vCPUs (Intel Xeon).", "r²SCAN+SOC single point with independent-particle optics (6 atoms, 144 k-points, 18,000-point k-mesh for the optics, 132 bands): 8.7 min on 16 vCPUs (Intel Xeon).", "r²SCAN single point with independent-particle optics (6 atoms, 144 k-points, 18,000-point k-mesh for the optics, 66 bands): 37 s on 16 vCPUs (Intel Xeon).", "r²SCAN single point with independent-particle optics (6 atoms, 196 k-points, 66 bands, k·p interpolation between the k-points): 28 s on 4 vCPUs (Intel Xeon).", "Together these used 2.6 vCPU-hours."]}}